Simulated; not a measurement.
{"property": "migration barrier of a dopant or an impurity", "host": "HfO2", "host_structure": "monoclinic", "guest": "Cu", "defect": "interstitial Cu", "charge": 1, "unpaired_electrons": 0, "choice_of_charge": "A rough first look in r²SCAN tried the charges +2, +1 and 0. This one was taken as the lowest of those over part of the gap. It needn't be the stable one at a given Fermi level.", "definition": "The highest point of the lowest path that was found on which the guest can travel without end in at least one direction, counted from the defect's lowest form (a form is a relaxed local minimum), at a fixed charge and spin. As for diffusion in equilibrium, the path needn't pass through that form, though a guest that starts there has to get out of it first. The guest may take a host atom's site while that atom stays beside it (within 3.3 Å for the lowest form, unless the path has a lower one, and about 4.7 Å on the way, or 0.3 Å more in the larger cell). It leaves out the energy to form the defect, and any trapping at others.", "method": "Plane-wave PAW DFT in our DFT code, on the host's r²SCAN lattice, with the supercell fixed and all atoms free. Forms were relaxed from many starts and joined by climbing-image elastic bands, in r²SCAN at 420 eV, in 96 sites with one mean-value k-point. The search then went on from its low forms and hops in 240 sites with the Γ point. In all it took 111 relaxations and 61 bands in r²SCAN. r²SCAN's barrier is from single points on the deciding structures, at 520 eV with one mean-value k-point. HSE06's adds to each of those the change from r²SCAN to HSE06 in the 96-site cell, where both relaxed the forms and the bands. HSE06 had no search of its own. The barrier has no spin polarisation. Single points at 420 eV, with the searches' k-points, then tested the lowest form and the highest saddle against r²SCAN's triplet and, if that lay under 2.5 eV above, against a start with opposite spins. Warnings about magnetism can come from those. A charged cell has a uniform background, and no correction, which would nearly cancel in a barrier. There is no zero-point, thermal, spin–orbit or added dispersion term.", "known_errors": "Against measured barriers of interstitials, r²SCAN missed 13 in covalent semiconductors, mostly silicon, by 0.11 eV on average (at worst 0.75 too low); 5 of H, Li and He in TiO₂, SnO₂ and In₂O₃ by 0.42 eV on average (at worst 1.15 too low); and 10 loosely measured ones, most in nitrides, by 0.43 eV on average (at worst 1.15 too low). HSE06 did about as well. None was of a halogen or in HfO₂, ZrO₂ or Al₂O₃, and a measured barrier can include trapping or be along a harder direction. The search can miss a lower form or path. A second one, with other random starts and twice the effort, moved 3 of 97 barriers by over 0.1 eV. VASP, on the same structures, came within 0.02 eV of 18 r²SCAN barriers of closed-shell defects in hosts with a gap, on average, and 0.11 at worst.", "migration_barrier_eV": {"r2SCAN": 1.86, "HSE06": 1.9}, "r2SCAN_barrier_is_for_travel": "within the (1 0 0) plane", "directions": {"about": "These are r²SCAN's as relaxed, and those by extent count from form A. Directions and planes are in the conventional cell, and stand for their equivalents, which together may span more dimensions than one path does. All but the lowest had a lighter search, and so are upper bounds.", "r2SCAN_barriers_by_extent_of_travel_eV": {"within the (1 0 0) plane": 1.86, "in all three dimensions": 2.55}}, "path": {"about": "Structures and energies here are r²SCAN's as relaxed, before the final single points, and energies count from form A. A letter stands for all of a form's copies by symmetry, and a hop may be taken either way. Up to five of the lowest forms are listed, with those on the path. Other atoms than those named may lie well off their sites.", "forms": {"A": {"r2SCAN_energy_eV": 0.0, "is": "Cu between the sites. Nearest to the guest are 3 O at 1.89 to 1.97 Å."}, "B": {"r2SCAN_energy_eV": 1.84, "is": "Cu between the sites, with a displaced Hf atom 2.8 Å from it. Nearest to the guest are 2 O at 1.81 Å and 1 O at 2.26 Å."}, "C": {"r2SCAN_energy_eV": 2.29, "is": "Cu between the sites, with a displaced Hf atom 2.6 Å from it. Nearest to the guest are 3 O at 1.84 to 1.99 Å."}, "D": {"r2SCAN_energy_eV": 2.38, "is": "Cu between the sites. Nearest to the guest are 4 O at 1.90 to 2.22 Å."}}, "hops": [{"hop": 1, "between": ["A", "A"], "largest_moves": "Cu by 3.3 Å", "r2SCAN_energies_along_it_eV": [0.0, 0.17, 1.36, 1.86, 1.56, 0.89, 0.23, 0.0], "is_the_highest": true}], "a_sequence_of_hops_that_repeats": [1], "at_the_highest_saddle": "Nearest to the guest are 4 O at 1.81 to 2.05 Å."}, "r2SCAN_as_relaxed_by_sites_in_the_supercell_eV": {"96": 1.9, "240": 1.86, "96, for the larger cell's form and saddle": 1.9}, "structures": {"about": "The cells are the host's r²SCAN ones. The atoms are those within 4.5 Å of the guest, in Å from it, as r²SCAN relaxed them. The saddle needn't lie beside the lowest form.", "space_group": "P2_1/c (14)", "conventional_cell_ang": [[5.114, 0.0, 0.0], [0.0, 5.182, 0.0], [-0.871, 0.0, 5.223]], "supercell_ang": [[-3.373, 10.363, -10.446], [3.373, 10.363, 10.446], [14.471, 0.0, 5.223]], "lowest_form": ["Cu 0.00 0.00 0.00", "O -0.74 1.28 1.17", "O 1.56 -0.88 -0.77", "O -1.28 -1.48 0.24", "O 1.15 -1.03 1.84", "O -0.19 2.08 -1.49", "Hf 1.02 0.61 -2.30", "O -0.74 -0.52 -2.43", "Hf -2.52 0.13 0.92", "Hf 0.53 -2.59 0.47", "O 2.16 1.63 -0.58", "Hf 0.56 2.76 0.41", "Hf 2.76 0.14 0.88", "O 1.63 1.67 2.06", "Hf 0.08 0.56 3.09", "O -1.66 -0.51 2.78", "Hf -1.95 -2.05 -1.75", "O -0.22 -3.12 -1.44", "O -3.04 1.59 -0.53", "O -3.52 -0.92 -0.75", "O -1.18 3.81 0.15", "O 2.05 -0.98 -3.39", "Hf -1.94 3.15 -1.74", "O 3.89 -1.39 0.15", "Hf 3.18 -2.03 -1.75", "O 2.10 -3.59 -0.53", "O -0.65 -4.04 1.15", "O 0.23 1.21 -4.12", "O -3.48 1.67 2.09", "O -2.58 1.67 -3.14", "O 1.66 -3.53 2.08", "O -1.09 2.07 3.77", "O 2.57 1.71 -3.21", "O 3.46 -0.51 2.77"], "highest_saddle": ["Cu 0.00 0.00 0.00", "O -1.72 0.46 -0.30", "O 1.05 0.72 1.33", "O 1.41 -0.33 -1.38", "O 0.45 -1.98 0.25", "Hf -0.33 -1.52 -1.82", "Hf -0.89 1.93 1.15", "Hf 2.28 -0.95 0.61", "O -1.88 0.20 2.27", "O -1.88 -2.39 -0.68", "O -1.03 0.11 -2.98", "Hf -3.08 -0.86 0.60", "O 0.35 3.28 0.35", "O 0.79 2.32 -2.26", "Hf 2.54 1.29 -2.03", "O -1.96 2.87 -0.60", "Hf -2.62 1.31 -2.03", "Hf -0.79 -3.46 1.01", "O 3.69 0.24 -0.39", "O -0.07 2.41 2.98", "O -2.36 -2.33 1.97", "Hf 1.69 1.29 3.23", "O 0.84 -2.95 -2.37", "O 0.49 -0.21 3.91", "O 3.29 0.14 2.24", "O -0.04 -2.79 2.90", "O -3.80 -0.24 -1.34", "Hf -1.23 -1.30 3.64", "O 3.21 -2.45 -0.61", "O 2.78 -2.37 2.01", "Hf -0.37 3.89 -1.58", "O 3.17 2.75 -0.60", "O -2.44 2.90 2.06", "O 1.80 0.64 -3.93", "O -1.49 -2.43 -3.32", "O 2.75 2.84 2.01", "O -4.21 0.62 1.34"]}, "warnings_in_any_run_including_those_set_aside": {"cutoff_below_recommended": "The cutoff of 420 eV is below the recommended 500 eV.", "neb_end_point": "The first end point is at least 1.807 eV higher than another geometry on the same side of the energy maximum, so the barrier from this end point is underestimated."}, "run_times": ["a first look at one charge, with several r²SCAN relaxations side by side, in our DFT code (97 atoms): 623 s on 16 vCPUs (AMD EPYC).", "a stretch of the search, which is many r²SCAN relaxations and elastic bands, in our DFT code, 4 runs (97 to 241 atoms): 1,780 to 6,604 s each on 16 vCPUs (AMD EPYC).", "r²SCAN single point, in our DFT code, 2 runs (97 atoms): 30 to 36 s each on 16 vCPUs (AMD EPYC).", "r²SCAN single point, at the higher cutoff and on the finer mesh, in our DFT code, 2 runs (241 atoms): 134 to 139 s each on 16 vCPUs (AMD EPYC).", "relaxations in r²SCAN and then in HSE06, in our DFT code (97 atoms): 156 s on 16 vCPUs (AMD EPYC).", "elastic bands in r²SCAN and then in HSE06, with their ends' relaxations, in our DFT code (97 atoms): 1,154 s on 16 vCPUs (AMD EPYC).", "HSE06 single point, in our DFT code (97 atoms): 122 s on 16 vCPUs (AMD EPYC).", "r²SCAN single points that test a closed shell against spin-polarised states, in our DFT code, 3 runs (97 to 241 atoms): 93 to 328 s each on 16 vCPUs (AMD EPYC)."]}